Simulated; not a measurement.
{"formula": "CoTa4Te4", "space_group": "Pbam", "property": "orbital make-up of the electronic states", "method": {"name": "r²SCAN+rVV10, with Löwdin's projections of the states", "program": "our DFT code", "known_error": "In our tests on 61 crystals, our DFT code and VASP agreed within 0.05 eV on a centre and 1 point on a share nine times in ten, but another choice of orbitals often changes a share by 10 to 60% of itself, and typically moves a centre by 0.1 eV, or by 0.3 for an early metal's d and 0.7 for a metal's p."}, "notes": ["Our DFT code projects the states on free atoms' orbitals, made orthogonal by Löwdin's method, and our own script averages over energy, so counts and shares are approximate.", "A shell's centre is the mean energy of the middle 80% of its filled states, over all its element's atoms, and its marks are the means around their 10% and 90% points. Its count includes its share of the bonds, so a formally empty shell has one too.", "Energies are from the Fermi level, and states are counted down to −12 eV, or −17 for Ta 5d, Te 5s and Te 5p. A shell may have gaps between its marks, so its centre is a mean and needn't be a level. Weight in a distant band can pull a mark far out, and the centre too.", "Densities of states are of both spins, and are converged to about 5%, except beside narrow peaks and in dips. Those at the Fermi level are averaged over about 0.1 eV, so beside a steep edge they take in its tail.", "The rest of the states lies in shells that aren't named, such as most elements' outer s, or in no orbital, as between the atoms. Most metals' empty p shells aren't projected on, so their neighbours' counts and shares take in part of that weight.", "These states are calculated without spin–orbit coupling, which would split Ta 5d and Te 5p."], "caution": "The crystal's structure or ground state is in some doubt; see the notes after the results.", "structure": {"cell": {"a": 10.619, "b": 18.423, "c": 4.759}, "sites": [["Co", "4e", 0, 0, 0.2496], ["Ta", "4g", 0.102, 0.109, 0], ["Ta", "4g", 0.1907, 0.9408, 0], ["Ta", "4h", 0.063, 0.8814, 0.5], ["Ta", "4h", 0.2075, 0.0352, 0.5], ["Te", "4g", 0.1057, 0.7939, 0], ["Te", "4g", 0.1425, 0.5628, 0], ["Te", "4h", 0.169, 0.3977, 0.5], ["Te", "4h", 0.1753, 0.1881, 0.5]], "relaxed_in": "r²SCAN+rVV10", "starting_structure": "a calculated one from the Materials Project"}, "values": {"filled_shells": {"Co 3d": {"electrons_per_atom": 7.7, "centre_eV": -2.74, "lower_mark_eV": -4.2, "upper_mark_eV": -0.9}, "Ta 5d": {"electrons_per_atom": 4.1, "centre_eV": -2.76, "lower_mark_eV": -6.1, "upper_mark_eV": -0.6}, "Te 5s": {"electrons_per_atom": 1.8, "centre_eV": -11.53, "lower_mark_eV": -12.4, "upper_mark_eV": -7.0}, "Te 5p": {"electrons_per_atom": 4.3, "centre_eV": -3.16, "lower_mark_eV": -5.3, "upper_mark_eV": -1.1}}, "states_at_the_fermi_level_per_eV_per_atom": 0.39, "mean_states_per_eV_per_atom_in_ranges_from_the_fermi_level": {"−1.5 to 0 eV": 0.66, "−0.3 to 0 eV": 0.49, "0 to 0.3 eV": 0.65, "0 to 1.5 eV": 0.56}, "shares_at_the_fermi_level_percent": {"Ta 5d": 64, "Co 3d": 17, "Te 5p": 16, "the rest": 2}, "states_at_the_fermi_level_per_eV_per_atom_of_its_element": {"Co 3d": 0.59, "Ta 5d": 0.56, "Te 5s": 0.004, "Te 5p": 0.14}}, "ground_state": {"method": "r²SCAN+rVV10", "program": "our DFT code", "energy_above_hull_meV_per_atom": 0, "magnetic_order": "antiferromagnetic", "kind_of_order_is_decided_in_this_method": false}, "notes_on_the_results": {"notes": ["Within 1.5 eV of the Fermi level the density of states, per eV and atom and averaged over about 0.1 eV, is highest (0.98) at −1.35 eV. Within 1.5 eV of the Fermi level it is lowest (0.37) at +1.40 eV.", "The remaining notes are on the crystal's structure and ground state.", "The magnetic order is undecided, since the lowest states are too close to rank with confidence. DFT often gives a metal weak moments that the real one lacks, so this one's may not be real.", "The moments vanish in a run with spin–orbit coupling, so the magnetic order that is given may exist only without it."]}, "run_times": {"this_property": ["Our DFT code, r²SCAN+rVV10 single point with density of states (72 atoms, 4×4×4 k-mesh, 7×7×7 k-mesh for the density of states, spin-polarised): 55 min on 32 vCPUs (AMD EPYC)."]}}